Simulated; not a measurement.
{"formula": "Ba3Sn2P4", "space_group": "P2_1/c", "property": "self-trapping of a carrier as a small polaron", "of": {"carrier": "electron"}, "method": {"name": "r²SCAN+rVV10 supercell at one k-point, searched from several distortions in PBEsol, with the carrier's self-interaction avoided by taking its energy from an orbital of the distorted, neutral cell and its forces from a run with a twentieth of it, and corrected for the cell's size", "program": "VASP 6.6.1, with our DFT code for the permittivities, and pydefect 0.10.1 for the correction", "known_error": "In 34 cases in oxides and halides, of which only three were free holes, it agreed with measurement on whether a carrier traps itself."}, "notes": ["Only a few of the crystal's bonds and sites were distorted, so a trap elsewhere isn't ruled out.", "The values leave out spin–orbit coupling."], "caution": "The crystal's structure or ground state is in some doubt; see the notes after the results.", "values": {"trapping_energy_eV": 0.0}, "structure": {"cell": {"a": 7.906, "b": 19.331, "c": 7.878, "beta": 112.82}, "sites": [["Ba", "4e", 0.1813, 0.1955, 0.0515], ["Ba", "4e", 0.233, 0.0614, 0.5481], ["Ba", "4e", 0.2968, 0.688, 0.9302], ["Sn", "4e", 0.2276, 0.5055, 0.5542], ["Sn", "4e", 0.3542, 0.6203, 0.413], ["P", "4e", 0.0268, 0.5571, 0.7099], ["P", "4e", 0.0694, 0.6793, 0.1989], ["P", "4e", 0.4421, 0.1897, 0.8166], ["P", "4e", 0.4688, 0.072, 0.2811]], "relaxed_in": "r²SCAN+rVV10", "starting_structure": "a measured one from the Crystallography Open Database"}, "ground_state": {"method": "r²SCAN+rVV10", "program": "our DFT code", "energy_above_hull_meV_per_atom": 0, "magnetic_order": "none"}, "notes_on_the_results": {"notes": ["The supercell has 108 atoms, and its images lie 13.1 Å apart. In that cell, at one mean-value k-point, away from Γ, VASP relaxed six starting distortions with PBEsol, in which none bound the electron, and then the likeliest of them with r²SCAN+rVV10. In r²SCAN+rVV10, at that k-point, the undistorted cell's lowest empty orbital is 46% on Ba, 29% on Sn and 25% on P, counting only what lies within spheres about the atoms, which would miss much of it if it is s-like.", "No self-trapped electron was found. Held on and around one Sn (one with 3 P and 1 Sn neighbours), it costs 0.29 eV more than a free electron at the conduction-band bottom, and is on the verge of spreading out. So the trapping energy is given as 0. A large polaron, wider than the cell, isn't ruled out.", "A starting distortion around a single atom was calculated for Sn and Ba, and for no other element. A lower state may have been missed, since the starting structures covered two of the three sites of Ba and one of the two sites of Sn.", "The remaining notes are on the crystal's structure and ground state.", "At its size, the gap in r²SCAN+rVV10 is typically 20 to 40% too narrow, by our tests, and can be under half the real one."]}, "run_times": {"this_property": ["Our DFT code, r²SCAN single point (36 atoms, 10 k-points): 37 s on 4 vCPUs (AMD EPYC).", "Our DFT code, r²SCAN single point (36 atoms, 48 k-points): 29 s on 16 vCPUs (AMD EPYC).", "Our DFT code, r²SCAN single point with band energies, 3 runs (36 atoms, 10 k-points): from 17 s (bands at 10 k-points) to 42 s (bands at 43 k-points) on 16 vCPUs (AMD EPYC), summing to 78 s.", "Our DFT code, r²SCAN DFPT Γ-point phonons, permittivity and Born charges with their ground state (36 atoms, 24 k-points, further k-points of its own for the field's response): 8.5 min on 16 vCPUs (AMD EPYC).", "pydefect, finite-size charge corrections, 2 runs: 3 to 11 s each on 4 vCPUs (AMD EPYC)."]}}